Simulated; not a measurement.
{"formula": "HgZn(SeCN)4", "space_group": "I-4", "property": "relaxed structure and formation energy", "method": {"name": "r²SCAN", "program": "dft", "known_error": "On compounds other than oxides and halides in our tests, it missed measured formation enthalpies by 0.06 eV per atom and volumes by 1.6% on average. Its competing phases and elements may have used any of our builds. Put on one zero, their energies agreed within 0.13 meV per atom in nine of ten, but about one magnetic run in fifty ended in another state."}, "notes": ["A learned potential took the relaxation's first steps, and DFT finished it. No distortion of lower symmetry was looked for, except any that an order of spins or orbitals brings, so the crystal may be unstable against one.", "The values with spin–orbit coupling rest on a further run, with no atom moved. All the others leave it out.", "The hull is built from a list of measured and predicted phases of these elements, in the same method. Most of those were relaxed by a learned potential and then loosely by DFT, which in a few left the potential's cell as it was.", "Our list of phases has no other structure of this formula, so none was compared.", "The gap in r²SCAN is typically 20 to 30% too narrow, by our tests."], "values": {"formation_energy_eV_per_atom": 0.182, "energy_above_hull_meV_per_atom": 345, "cohesive_energy_eV_per_atom": 4.22, "band_gap_eV": 2.63, "gap_is_direct": false, "least_direct_gap_eV": 2.93, "density_g_per_cm3": 3.65, "volume_Å3_per_atom": 22.26, "magnetic_order": "none", "formation_energy_with_spin_orbit_eV_per_atom": 0.181, "band_gap_with_spin_orbit_eV": 2.61, "least_direct_gap_with_spin_orbit_eV": 2.91, "dimensions_of_bonding": 3, "is_polar": false, "nearest_neighbours_Å": {"C–N": 1.16, "C–Se": 1.79, "Zn–N": 1.94, "Hg–Se": 2.7}, "neighbours": {"Hg": "4 Se at 2.70 Å [HgSe₄ tetrahedron]", "Zn": "4 N at 1.94 Å [ZnN₄ tetrahedron]", "C": "1 N at 1.16 Å and 1 Se at 1.79 Å (N–C–Se 179°)", "N": "1 C at 1.16 Å and 1 Zn at 1.94 Å (C–N–Zn 178°)", "Se": "1 C at 1.79 Å and 1 Hg at 2.70 Å (C–Se–Hg 94°)"}, "lowest_mixture_of_other_formulas": [{"formula": "N2", "space_group": "Pa-3", "share_of_atoms": 0.286, "formation_energy_eV_per_atom": -0.016, "structure_is_from": "the Materials Project"}, {"formula": "C", "share_of_atoms": 0.286}, {"formula": "HgSe", "space_group": "P3_221", "share_of_atoms": 0.143, "formation_energy_eV_per_atom": -0.261, "structure_is_from": "the Materials Project"}, {"formula": "ZnSe", "space_group": "F-43m", "share_of_atoms": 0.143, "formation_energy_eV_per_atom": -0.851, "structure_is_from": "the Materials Project"}, {"formula": "Se", "share_of_atoms": 0.143}], "energy_above_that_mixture_meV_per_atom": 345}, "measured": ["Measured at an unlisted temperature: a = 11.272 Å and c = 4.698 Å (Sun et al., Acta Crystallographica E, 2013; COD 2238469). The relaxed volume is 4.4% larger. In the measured cell, the relaxed fractional coordinates put every atom within 0.11 Å of its measured place.", "Measured: volume 21.32 Å³/atom (293 K, diffraction)."], "structure": {"cell": {"a": 11.3, "c": 4.882}, "sites": [["Hg", "2a", 0, 0, 0], ["Zn", "2c", 0, 0.5, 0.25], ["C", "8g", 0.0693, 0.2839, 0.8912], ["N", "8g", 0.0414, 0.3653, 0.0213], ["Se", "8g", 0.1152, 0.1601, 0.6865]], "relaxed_in": "r²SCAN", "before_relaxation": {"source": "a measured one from the Crystallography Open Database", "space_group": "I-4", "cell": {"a": 11.272, "c": 4.698}, "sites": [["Hg", "2a", 0, 0, 0], ["Zn", "2c", 0, 0.5, 0.25], ["C", "8g", 0.0756, 0.2818, 0.8894], ["N", "8g", 0.0462, 0.3643, 0.0118], ["Se", "8g", 0.1216, 0.1539, 0.6843]]}}, "notes_on_the_results": {"notes": ["The formation energy is relative to solid Hg, hcp Zn, graphite, N₂ molecules and trigonal Se.", "The HgSe in the mixture lies 5 meV per atom below its usual form, which is in space group F-43m (COD 9000047).", "The relaxed crystal is itself among the listed phases, one from the Materials Project, and the Materials Project or the COD lists a sample in its space group.", "No moments survive from a start with parallel spins.", "The band gap is indirect, from the zone-boundary point k = (0.5, 0, 0.5) to Γ. The least direct gap lies at a point near k = (0, 0, 0.27). Here k is in the reciprocal axes of the conventional cell."]}, "run_times": {"relaxation_and_ground_state": ["r²SCAN single point, 3 runs (14 atoms): from 11 s (24 k-points) to 22 s (45 k-points, spin-polarised) on 4 vCPUs (AMD EPYC), summing to 54 s.", "r²SCAN relaxation (14 atoms, 45 k-points, 6 steps): 17 s on 4 vCPUs (AMD EPYC).", "r²SCAN single point with band energies, 3 runs (14 atoms, 45 k-points): from 16 s (bands at 15 k-points) to 22 s (bands at 31 k-points) on 4 vCPUs (AMD EPYC), summing to 57 s.", "r²SCAN+SOC single point with band energies (14 atoms, 24 k-points, bands at 10 k-points): 14 s on 16 vCPUs (AMD EPYC).", "Together these used 12 vCPU-minutes."]}}